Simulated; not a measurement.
{"material": "amorphous SiO₂/largely crystalline HfO₂ with an oxide layer of 50% Mg and 50% Nb, at 10.9×10¹⁴ cations/cm²", "family": "thinner and thicker dipole layers between amorphous silica and largely crystalline hafnia", "design": {"dopant": "Mg", "codopant": "Nb", "share": 50, "cations": 12}, "added_cations_1e14_per_cm2": {"Mg": 5.44, "Nb": 5.44}, "method": "Learned potentials made this structure. NEP89 quenched the two films, and PET-MAD relaxed them, and then, with every mass set to 25 u, melted the middle of the stack at 5000 K, held it at 3200 K for 4.5 ps, cooled it to 1400 K in 9 ps and then to 100 K, and relaxed it. r²SCAN at 500 eV (PAW, Γ point, dipole correction) then relaxed it for up to 12 steps, towards 0.12 eV/Å. Atoms tagged 0 stayed where the potentials put them, and those tagged 2 moved as one body. The undoped stacks' and crystalline oxides' values were calculated beforehand in the DFT code, with the same PAW files. A threshold shift is the vacuum step of a blank, which is the same stack with a layer of HfO₂, less this stack's. The blank's layer has as many cations as this one. What HSE06 adds to the blank is taken from a blank with eight. No cell was tested for whether bonds still join the silica to the hafnia.", "check_against_measurements": "At this dose the method failed its check. With La, Al and Y, mean shifts from the blank were 0.37 V off, where predicting no shift gives 0.29, though the three came out in the measured order. From the stack with no layer, which wasn't the check's zero, they were 0.20 V off. The measured values were interpolated or scaled from other doses, and the other elements and quantities are unchecked at this one. Measured with Mg alone, in other stacks: −0.2 V (Ritzenthaler et al., ICICDT 2015) and −0.5 V (Sato et al., VLSI Symposium 2008), both at unknown doses. No measured shift was compared for Nb.", "limits": "There is no silicon channel, gate metal or fixed charge, and the layer was put at the interface by hand. The potentials have no explicit long-range electrostatics. PET-MAD's energies favour large dipoles more than r²SCAN's do, so it probably exaggerates differences between layers. The slab's free faces can set its gap. The melt's height is fixed by an assumed volume for each oxide, which the added thickness mostly repeats.", "note": "This is one small glass. Its step scatters from glass to glass by 0.6 to 1.2 V, depending on the layer, so only the mean of many is a prediction. A state's shares are as the DFT code divides it among the atoms, and another division would give other shares.", "zero_of_the_shifts": "The blank only adds HfO₂ to HfO₂, which should shift nothing, yet its vacuum step lies 0.41 ± 0.05 V from that of the stack with no layer, for an unknown cause. So the zero of these shifts is unsure by about that much, and those from the blank were mostly more negative than the measured ones. This layer's mean shift is negative from the blank and positive from the stack with no layer, so the calculation doesn't show which way it moves a threshold.", "threshold_shift_of_all_cells_V": {"mean": -0.16, "standard_error": 0.075, "cells": 128, "mean_from_the_stack_with_no_layer": 0.25}, "r2SCAN": {"vacuum_step_hafnia_less_silica_eV": -1.226, "slab_gap_eV": 3.221, "highest_filled_state_shares": {"O": 0.92, "Si": 0.0, "Hf": 0.06, "Nb": 0.01, "Mg": 0.0}, "lowest_empty_state_shares": {"O": 0.32, "Si": 0.0, "Hf": 0.06, "Nb": 0.6, "Mg": 0.02}, "threshold_shift_V": -0.551, "largest_force_left_eV_per_angstrom": 1.273, "dopants": {"Mg": {"effective_coordination_number": 4.48, "oxygen_bond_angstrom": 2.043, "share_of_its_oxygens_on_Si": 0.42, "share_of_its_oxygens_on_Hf": 0.54}, "Nb": {"effective_coordination_number": 4.91, "oxygen_bond_angstrom": 1.937, "share_of_its_oxygens_on_Si": 0.15, "share_of_its_oxygens_on_Hf": 0.69}}, "Si_O_Si_bridges": 40, "oxygens_on_one_Si": 15, "O_O_bonds": 0}, "structure_from_the_learned_potentials": {"cell_angstrom": [10.5, 10.5, 30.0], "elements": "O O O Si O O Si Si O O O O O O Si O O Si Si O O O Si O O Si Si Si Si O O O Si Si O O O O O O O O O Si O Si O O O O O O Si Si Si O Si O Si O Si O O Si O Si Si O O O O O O O Hf O O O Hf O O O Hf O O O O Hf Hf Hf O Hf Hf Hf O Hf Hf O Hf O Hf Hf O O O Hf Hf O O O O O Hf O O O Hf O O O Hf Hf O Hf O Hf Hf O O O O O O O O O Hf O O O O O O O Nb Nb O Mg O O O O O O Nb Mg O O O Nb O O Mg O O O O Nb O Mg Nb O O Mg Mg O O", "tags": "001010111011001110000110000011110101011110001100110011000111111100001100212122211211121222112121112111212212211112122212222121111112221122221212111111111111111111111111111111111", "positions_angstrom": [[1.993, 1.491, 8.873], [4.124, 2.274, 7.476], [2.333, 9.089, 12.401], [9.264, 4.665, 5.952], [8.918, 8.966, 10.105], [5.684, 2.677, 5.445], [4.58, 9.962, 9.522], [4.583, 1.725, 11.458], [7.951, 0.86, 10.331], [8.797, 4.752, 7.507], [7.667, 9.566, 12.272], [0.632, 5.82, 9.785], [2.145, 7.383, 7.936], [10.11, 0.345, 8.629], [5.186, 4.342, 10.08], [2.017, 3.954, 10.947], [3.88, 3.826, 9.292], [0.971, 0.713, 7.866], [4.201, 2.12, 5.87], [4.209, 0.537, 5.508], [8.827, 8.846, 5.962], [5.785, 0.888, 12.162], [8.726, 10.272, 9.203], [0.707, 1.694, 6.583], [6.186, 9.282, 5.941], [2.077, 8.446, 6.704], [9.853, 7.606, 6.272], [4.667, 9.713, 6.329], [9.433, 9.956, 17.562], [2.483, 6.654, 11.386], [5.256, 3.198, 11.292], [6.499, 4.446, 9.116], [0.854, 7.152, 8.901], [8.76, 2.379, 11.086], [7.365, 2.613, 7.576], [5.513, 7.804, 12.638], [4.688, 10.034, 7.918], [3.583, 8.863, 10.107], [0.551, 5.248, 12.608], [1.072, 8.341, 10.027], [1.629, 1.427, 20.642], [10.065, 7.369, 7.898], [2.804, 2.816, 5.298], [7.881, 3.848, 8.493], [4.249, 0.99, 10.06], [6.813, 10.495, 11.313], [1.689, 9.894, 7.308], [1.978, 3.761, 7.574], [6.861, 3.935, 15.259], [6.585, 5.511, 13.205], [3.549, 8.567, 6.028], [7.71, 10.076, 7.965], [3.124, 2.432, 13.941], [1.436, 5.392, 11.183], [2.926, 2.761, 8.443], [8.186, 3.61, 5.279], [1.425, 3.113, 6.189], [6.045, 9.661, 10.166], [8.518, 8.325, 11.565], [7.565, 7.058, 11.239], [6.222, 6.486, 11.981], [7.799, 2.818, 12.24], [9.668, 8.04, 12.612], [2.369, 8.249, 11.032], [9.304, 6.249, 5.535], [7.235, 2.443, 5.953], [7.643, 9.903, 6.354], [7.726, 0.898, 5.663], [8.771, 3.298, 9.726], [3.251, 1.718, 12.382], [0.268, 4.088, 5.619], [0.856, 7.983, 5.72], [8.302, 4.822, 24.669], [9.944, 8.505, 21.107], [1.758, 3.069, 24.292], [3.056, 7.074, 17.448], [8.3, 1.322, 24.664], [0.286, 10.07, 22.907], [9.673, 8.319, 23.194], [5.583, 6.752, 16.056], [1.115, 7.481, 14.571], [0.284, 3.071, 22.905], [9.649, 8.088, 14.633], [5.656, 1.64, 16.394], [5.822, 9.248, 16.276], [3.009, 10.077, 22.709], [4.548, 8.093, 21.09], [1.759, 10.07, 24.295], [1.759, 6.568, 24.288], [7.009, 6.569, 24.296], [2.19, 3.511, 19.467], [1.042, 10.038, 20.65], [4.425, 8.322, 23.191], [3.424, 7.974, 19.302], [3.053, 8.322, 24.661], [5.339, 10.011, 20.536], [6.264, 6.595, 20.738], [6.952, 0.965, 20.344], [7.006, 3.069, 24.293], [7.722, 6.968, 19.387], [3.286, 1.788, 19.504], [6.184, 3.037, 20.692], [0.61, 1.32, 24.721], [3.2, 10.056, 19.986], [3.053, 4.819, 24.659], [9.672, 1.32, 23.193], [8.446, 10.051, 20.386], [5.862, 8.323, 24.721], [5.535, 3.068, 22.903], [10.154, 6.151, 18.844], [9.713, 1.137, 21.075], [2.652, 9.355, 16.151], [4.194, 0.139, 16.233], [3.011, 6.571, 22.705], [4.369, 4.553, 17.036], [5.537, 6.571, 22.906], [4.42, 1.319, 23.193], [0.612, 4.822, 24.719], [2.816, 1.269, 15.037], [8.26, 10.07, 22.71], [7.008, 10.07, 24.293], [9.671, 4.82, 23.194], [8.303, 8.32, 24.667], [0.393, 3.061, 20.349], [0.612, 8.317, 24.719], [0.664, 6.637, 20.463], [6.541, 7.886, 17.695], [10.208, 10.189, 19.039], [9.531, 5.957, 14.855], [1.474, 8.356, 19.656], [9.756, 3.501, 18.802], [8.259, 6.57, 22.711], [0.287, 6.569, 22.899], [5.861, 4.82, 24.718], [4.635, 1.447, 21.094], [7.375, 4.673, 20.257], [4.424, 4.82, 23.189], [5.859, 1.319, 24.719], [3.006, 3.065, 22.706], [3.052, 1.321, 24.669], [7.814, 6.077, 17.123], [8.257, 3.073, 22.709], [10.214, 3.281, 15.438], [5.539, 10.071, 22.9], [2.127, 9.0, 14.364], [5.928, 3.391, 16.724], [9.683, 0.859, 16.763], [9.203, 2.7, 17.08], [4.996, 4.813, 21.104], [2.546, 6.2, 19.99], [0.51, 9.983, 14.423], [7.488, 3.517, 17.806], [5.238, 5.744, 10.892], [10.169, 1.795, 11.445], [8.492, 5.284, 18.674], [3.814, 4.822, 19.33], [7.523, 7.881, 14.664], [10.372, 4.825, 21.143], [4.442, 3.285, 14.152], [3.593, 6.067, 16.075], [5.179, 9.149, 18.699], [1.593, 2.997, 13.729], [7.474, 5.841, 15.037], [4.403, 9.709, 14.275], [3.302, 1.089, 17.739], [3.722, 7.249, 14.57], [5.214, 6.613, 18.997], [5.519, 8.197, 14.522], [5.0, 3.059, 19.117], [6.302, 3.573, 13.268], [0.466, 4.752, 14.469], [7.966, 9.571, 18.302], [9.679, 8.731, 16.56], [1.375, 2.424, 11.783], [0.615, 1.358, 15.211], [2.013, 5.12, 15.482], [6.923, 8.758, 20.87]]}, "structure_after_r2SCAN": {"cell_angstrom": [10.5, 10.5, 30.0], "elements": "O O O Si O O Si Si O O O O O O Si O O Si Si O O O Si O O Si Si Si Si O O O Si Si O O O O O O O O O Si O Si O O O O O O Si Si Si O Si O Si O Si O O Si O Si Si O O O O O O O Hf O O O Hf O O O Hf O O O O Hf Hf Hf O Hf Hf Hf O Hf Hf O Hf O Hf Hf O O O Hf Hf O O O O O Hf O O O Hf O O O Hf Hf O Hf O Hf Hf O O O O O O O O O Hf O O O O O O O Nb Nb O Mg O O O O O O Nb Mg O O O Nb O O Mg O O O O Nb O Mg Nb O O Mg Mg O O", "tags": "001010111011001110000110000011110101011110001100110011000111111100001100212122211211121222112121112111212212211112122212222121111112221122221212111111111111111111111111111111111", "positions_angstrom": [[1.993, 1.491, 8.873], [4.124, 2.274, 7.476], [2.283, 8.942, 12.452], [9.264, 4.665, 5.952], [8.923, 8.921, 10.049], [5.684, 2.677, 5.445], [4.591, 9.905, 9.51], [4.622, 1.666, 11.382], [7.948, 0.818, 10.313], [8.797, 4.752, 7.507], [7.712, 9.494, 12.222], [0.636, 5.748, 9.641], [2.145, 7.383, 7.936], [10.11, 0.345, 8.629], [5.19, 4.322, 10.042], [2.013, 3.815, 10.741], [3.911, 3.837, 9.233], [0.971, 0.713, 7.866], [4.201, 2.12, 5.87], [4.209, 0.537, 5.508], [8.827, 8.846, 5.962], [5.823, 0.838, 12.106], [8.733, 10.249, 9.186], [0.707, 1.694, 6.583], [6.186, 9.282, 5.941], [2.077, 8.446, 6.704], [9.853, 7.606, 6.272], [4.667, 9.713, 6.329], [9.154, 10.198, 17.084], [2.471, 6.526, 11.295], [5.239, 3.17, 11.265], [6.53, 4.445, 9.132], [0.854, 7.152, 8.901], [8.758, 2.333, 11.053], [7.365, 2.613, 7.576], [5.532, 7.82, 12.393], [4.688, 10.034, 7.918], [3.559, 8.859, 10.144], [0.42, 5.059, 12.277], [1.06, 8.287, 10.064], [1.39, 1.822, 19.992], [10.065, 7.369, 7.898], [2.804, 2.816, 5.298], [7.881, 3.848, 8.493], [4.332, 0.969, 9.966], [6.835, 10.411, 11.27], [1.689, 9.894, 7.308], [1.978, 3.761, 7.574], [6.95, 3.83, 15.161], [6.454, 5.425, 13.069], [3.549, 8.567, 6.028], [7.71, 10.076, 7.965], [3.044, 2.035, 13.811], [1.441, 5.264, 10.985], [2.926, 2.761, 8.443], [8.186, 3.61, 5.279], [1.425, 3.113, 6.189], [6.055, 9.576, 10.14], [8.565, 8.249, 11.505], [7.63, 6.959, 11.195], [6.215, 6.453, 11.848], [7.812, 2.797, 12.207], [9.784, 7.981, 12.479], [2.368, 8.152, 11.05], [9.304, 6.249, 5.535], [7.235, 2.443, 5.953], [7.643, 9.903, 6.354], [7.726, 0.898, 5.663], [8.79, 3.251, 9.699], [3.228, 1.537, 12.189], [0.268, 4.088, 5.619], [0.856, 7.983, 5.72], [8.049, 5.253, 23.984], [9.762, 8.927, 20.448], [1.505, 3.5, 23.608], [2.835, 6.686, 17.138], [8.047, 1.753, 23.98], [0.033, 10.501, 22.223], [9.42, 8.75, 22.51], [5.44, 6.936, 15.77], [1.296, 7.573, 14.823], [0.031, 3.502, 22.221], [9.817, 8.04, 14.493], [5.932, 1.508, 16.203], [6.232, 9.373, 15.745], [2.756, 10.508, 22.025], [4.235, 8.602, 20.376], [1.506, 10.501, 23.61], [1.506, 6.999, 23.604], [6.756, 7.0, 23.612], [1.933, 3.957, 18.868], [0.881, 10.415, 19.969], [4.172, 8.753, 22.507], [3.129, 8.428, 18.382], [2.8, 8.753, 23.976], [5.055, 10.408, 19.822], [6.1, 7.002, 20.18], [6.698, 1.395, 19.732], [6.752, 3.5, 23.609], [7.706, 7.288, 18.917], [3.043, 2.241, 18.848], [6.018, 3.444, 19.976], [0.357, 1.752, 24.036], [2.916, 10.513, 19.2], [2.8, 5.25, 23.975], [9.419, 1.751, 22.509], [8.202, 10.516, 19.821], [5.608, 8.754, 24.037], [5.282, 3.5, 22.219], [10.064, 6.445, 18.151], [9.439, 1.652, 20.429], [2.919, 9.152, 16.427], [4.457, 0.071, 16.134], [2.758, 7.002, 22.021], [4.295, 4.604, 16.22], [5.284, 7.002, 22.222], [4.167, 1.75, 22.509], [0.359, 5.254, 24.034], [2.621, 0.74, 14.716], [8.007, 10.501, 22.026], [6.755, 10.501, 23.609], [9.418, 5.251, 22.509], [8.05, 8.751, 23.982], [0.161, 3.438, 19.758], [0.359, 8.748, 24.035], [0.433, 7.092, 19.792], [6.611, 8.007, 17.248], [9.988, 10.664, 18.457], [9.61, 5.911, 14.632], [1.198, 8.781, 18.85], [9.593, 3.749, 18.124], [8.006, 7.001, 22.026], [0.034, 7.0, 22.215], [5.608, 5.251, 24.034], [4.368, 1.86, 20.399], [7.204, 5.103, 19.861], [4.171, 5.251, 22.505], [5.606, 1.75, 24.035], [2.753, 3.496, 22.022], [2.798, 1.752, 23.985], [7.662, 6.099, 16.744], [8.004, 3.504, 22.025], [9.86, 3.187, 14.901], [5.286, 10.502, 22.216], [2.3, 9.135, 14.414], [5.725, 3.288, 16.485], [9.299, 0.99, 16.129], [8.711, 2.821, 16.514], [4.756, 5.255, 20.435], [2.314, 6.732, 19.508], [0.491, 9.867, 14.334], [7.132, 3.578, 17.776], [5.202, 5.752, 10.778], [10.141, 1.69, 11.444], [8.443, 5.474, 18.307], [3.47, 5.337, 18.744], [7.594, 7.697, 14.341], [9.966, 5.253, 20.406], [4.43, 2.772, 14.119], [3.33, 6.069, 15.527], [4.972, 9.663, 17.918], [1.55, 2.697, 13.58], [7.537, 5.732, 14.744], [4.353, 9.665, 14.221], [3.485, 1.657, 17.073], [3.692, 7.309, 14.159], [5.138, 7.124, 18.406], [5.655, 8.154, 14.295], [4.72, 3.54, 18.484], [6.271, 3.444, 13.22], [0.31, 4.565, 14.106], [7.735, 9.91, 17.886], [9.374, 8.801, 16.323], [1.401, 2.262, 11.565], [0.22, 1.331, 14.682], [1.879, 4.922, 15.002], [6.65, 9.164, 20.205]]}, "run_times": ["melt and quench of 2 cells with the learned potential PET-MAD, 64 runs (177 atoms): 2,523 to 6,088 s each on 4 vCPUs (AMD EPYC, Intel Xeon).", "r²SCAN relaxation, 128 runs (177 atoms): 108 to 919 s each on 16 vCPUs (AMD EPYC, Intel Xeon).", "HSE06 single point, 4 runs (177 atoms): 481 to 632 s each on 16 vCPUs (AMD EPYC)."]}